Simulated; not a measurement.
{"step": "CH3CH(C)NC(CH3)N* → CH3C(N)N* + CH3CHC*", "face": "Co(0001)", "about": "Part of a network of reactions for the thermal atomic layer deposition of Co on itself. The slab was cut from the crystal at rev-vdW-DF2's lattice (a = 2.478, c = 4.003 Å), and is 6.0 Å thick, with its lowest 50% of atoms held. It's a magnet in rev-vdW-DF2, with up to 1.7 μB on an atom, and the learned potentials that proposed its structures take no spin. In rev-vdW-DF2's tests of this slab with Cl, CO and an adatom, a finer k-mesh than the energies' moved an energy of adsorption by up to 0.02 eV (1.2%), a wider cell (where the site was the same) by 0.01 eV (0.7%), and more held layers by 0.02 eV (0.9%), where the percentages are of those energies' mean size. r²SCAN+rVV10 makes the clean slab a stronger magnet than rev-vdW-DF2 does (1.80 μB an atom against 1.67), and can stand apart on it: counted from CH₄ and H₂, it puts a C atom 0.67 eV higher, against at most 0.13 on the pure metals without spin.", "method": "Plane-wave PAW DFT in our DFT code. rev-vdW-DF2 made the structures and vibrations, from starts that learned potentials proposed, and r²SCAN+rVV10, optB88-vdW and RPBE are single points on those structures. optB88-vdW is close kin to rev-vdW-DF2, so their agreement shows little, and RPBE has no dispersion, so it binds large fragments too weakly. A star marks what is adsorbed. Each fragment is alone in its cell on a clean face, where a film that grows is crowded and rough. Energies are electronic, with no zero-point energy unless they say so. The slab is Co64, with its lowest 32 atoms held, in a cell of 0.85 nm² by 22.5 Å, with a dipole correction. Its k-mesh is 2×2 shifted for structures and 3×3 shifted for energies, which are extrapolated from a Gaussian smearing of 0.2 eV. Each energy had a search for lower electronic states. rev-vdW-DF2's also tested for a magnet, and the other methods have spin only where it found one. Wavenumbers are with the slab held still, so by the reduced mass the stretch of a bond to one of its atoms is too low, by up to about half where that atom is much the lighter. Reactants and products are each at their lowest found, and apart, from runs that aren't among those timed here. Atoms count as bonded within 1.22 times the sum of their covalent radii plus 0.1 Å, and hollows of different stacking aren't told apart.", "search": "The learned potential PET-MAD began 18 scans and 40 guesses with the bonds half made, and refined the lowest, which it also tried at 24 other places. Another learned potential climbed from 32 copies of the lowest tops. DFT tried 3 of the lowest paths, and a lower one may exist. Moves between sites and conformers are taken to be faster than the step. One calculator jumped between all these structures, which is the likely cause of any warning on its trajectory's energy.", "known_errors": ["Against 15 barriers of small molecules on Ru, Rh, Ir and NiAl, derived from measurements (three are those of functionals that match molecular beams, one of them RPBE), the mean absolute error was 0.41 eV (46% of the mean size) in rev-vdW-DF2, 0.50 (55%) in r²SCAN+rVV10, 0.35 (39%) in optB88-vdW and 0.16 (18%) in RPBE. On average rev-vdW-DF2 put the 7 from the gas 0.56 eV (77%) too low, the 5 splittings on the surface 0.29 eV (31%) too low and the 3 recombinations 0.28 eV (22%) too high. In rev-vdW-DF2, 29 differences between them of over 0.2 eV (0.87 on average) were 58% off, and 86% had the right sign. So rev-vdW-DF2 missed our pass mark (0.2 eV and 25%, with differences under 50% off and 85% right in sign). RPBE met it. Trends between faces are barely tested. No measured case had a halogen, a precursor or a large ligand, or was on Mo or a silicide.", "A random 162 steps were searched again on PET-MAD alone, about three times as hard and from another seed. In rev-vdW-DF2 its top was over 0.1 eV lower (about 14% of a typical barrier) in 24, and that much higher in 11. Only 10 of the lower ones were converged saddles that lead to the products, and those were at most 0.5 eV lower.", "As a test of the program alone, VASP made r²SCAN+rVV10 single points on the same structures for 1099 steps of smaller fragments without spin. Its barriers differed from our DFT code's by a mean 0.004 eV (0.6% of their mean size), and by at most 0.03."], "outcome": "The top is a saddle that was converged on DFT's forces, with a negative curvature along its mode. DFT relaxations from its two sides gave the structures before and after it. Those could stop at 0.05 eV/Å, so either may be a shelf and no true minimum.", "top_above_the_reactants_eV": {"rev-vdW-DF2": 0.75, "r²SCAN+rVV10": 0.47, "optB88-vdW": 0.81, "RPBE": 1.08, "range": "0.61 eV, 78% of their mean size (0.34 eV without RPBE)"}, "reaction_energy_eV": {"rev-vdW-DF2": -0.18, "r²SCAN+rVV10": -0.38, "optB88-vdW": -0.1, "RPBE": 0.06, "range": "0.44 eV, 244% of their mean size (0.28 eV without RPBE)", "signs": "differ, but only by RPBE's"}, "rates": {"about": "By transition-state theory, at kT/h over the highest in free energy of the top and the two sides, with no tunnelling, diffusion or count of equivalent paths. Where two fragments meet, a constant is per site, and is to be multiplied by both coverages. The adsorbate's atoms vibrate harmonically on a rigid slab, with imaginary modes and those under 50 cm⁻¹ raised to that, which understates the entropy of what is loosely bound.", "°C": [200, 300, 400], "forward": {"rev-vdW-DF2_zero_point_change_to_the_top_eV": -0.11, "rev-vdW-DF2_prefactor_over_the_top_at_300_°C_per_s": "7.5e+12", "log10_rate_constant_per_s": {"rev-vdW-DF2": [6.0, 7.3, 8.2], "r²SCAN+rVV10": [8.9, 9.7, 10.2], "optB88-vdW": [5.3, 6.7, 7.7], "RPBE": [2.4, 4.3, 5.7], "range": [6.5, 5.4, 4.5], "range_without_RPBE": [3.6, 3.0, 2.5]}}, "backward": {"rev-vdW-DF2_zero_point_change_to_the_top_eV": -0.01, "rev-vdW-DF2_prefactor_over_the_top_at_300_°C_per_s": "3.2e+12", "log10_rate_constant_per_s": {"rev-vdW-DF2": [2.8, 4.5, 5.7], "r²SCAN+rVV10": [3.5, 5.1, 6.2], "optB88-vdW": [2.9, 4.6, 5.8], "RPBE": [1.8, 3.7, 5.0], "range": [1.7, 1.4, 1.2], "range_without_RPBE": [0.7, 0.6, 0.5]}}}, "in_rev-vdW-DF2": {"apart": {"CH3CH(C)NC(CH3)N*": "C to 3 Co; N to 3 Co", "CH3C(N)N*": "C to 1 Co; N to 3 Co (×2)", "CH3CHC*": "C to 3 Co; C to 1 Co"}, "along_the_path": {"before": {"eV_against_the_top_on_the_structures_mesh": -0.54, "parting_C2–N8_Å": 1.51, "bonded": "C to 3 Co; N to 2 Co; C to 1 Co; N to 3 Co"}, "top": {"eV_against_the_top_on_the_structures_mesh": 0.0, "parting_C2–N8_Å": 2.04, "bonded": "C to 3 Co; N to 3 Co (×2); C to 1 Co"}, "after": {"eV_against_the_top_on_the_structures_mesh": -0.54, "parting_C2–N8_Å": 3.06, "bonded": "C to 3 Co; N to 3 Co (×2); C to 1 Co"}}, "at_the_top": {"bonds_to_the_slab_Å": {"C1–Co(s)": [1.85, 1.88, 1.92], "N8–Co(s)": [1.93, 2.06, 2.11], "C9–Co(s)": [2.02], "N14–Co(s)": [1.89, 1.94, 2.0]}, "own_bonds_Å": {"C1–C2": 1.43, "C2–C4": 1.5, "N8–C9": 1.39, "C9–C10": 1.5, "C9–N14": 1.37}, "bader_charge_e": -1.52, "bader_charges_e": {"C1": -0.54, "C2": 0.06, "C4": 0.04, "N8": -0.96, "C9": 0.73, "C10": 0.04, "N14": -1.07}, "work_function_eV": {"clean": 5.21, "with_it": 4.04}, "d_band_centre_of_the_bonded_atoms_when_clean_eV": -1.39, "moment_of_the_cell_μB": {"clean": 106.89, "with_it": 104.13}, "largest_move_of_a_slab_atom_Å": 0.13, "wavenumbers_cm-1": "351i 102 115 141 154 190 199 237 268 288 349 357 383 488 496 532 569 595 833 851 911 932 997 1000 1050 1129 1160 1292 1294 1338 1348 1415 1416 1420 1423 2925 2934 2986 2997 3004 3024 3040", "structure_Å": "C1 0.00 0.00 1.23; C2 -0.49 -0.67 2.39; H3 -1.38 -0.25 2.86; C4 0.46 -1.37 3.33; H5 0.98 -0.60 3.93; H6 -0.08 -2.03 4.02; H7 1.21 -1.94 2.78; N8 -1.20 -2.33 1.44; C9 -2.25 -3.09 1.95; C10 -3.05 -2.68 3.15; H11 -4.00 -3.23 3.16; H12 -2.49 -2.93 4.07; H13 -3.26 -1.60 3.14; N14 -2.45 -4.29 1.31; Co(s) -0.07 1.46 0.09; Co(s) 1.24 -0.72 0.02; Co(s) -1.35 -0.73 0.07; Co(s) -2.58 -2.80 -0.02; Co(s) 0.01 -2.90 0.05; Co(s) -3.80 -5.01 0.13; Co(s) -1.25 -5.05 0.06"}}, "run_times": ["a search for a fragment's poses with the learned potential PET-MAD (78 atoms): 687 s on 16 vCPUs (AMD EPYC).", "a search for a step's saddles with the learned potential PET-MAD (78 atoms): 670 s on 16 vCPUs (AMD EPYC).", "rev-vdW-DF2 search for a saddle and its ends in our DFT code, with the learned potential PET-MAD choosing the steps (78 atoms): 1,446 s on 16 vCPUs (AMD EPYC).", "rev-vdW-DF2 relaxation of a slab in our DFT code (64 atoms): 82 s on 16 vCPUs (Intel Xeon).", "rev-vdW-DF2 single point on a slab in our DFT code, with a search for lower electronic states, 3 runs (64 to 78 atoms): 138 to 294 s each on 16 vCPUs (AMD EPYC, Intel Xeon).", "r²SCAN+rVV10 single point on a slab in our DFT code, with a search for lower electronic states, 2 runs (64 to 78 atoms): 241 to 575 s each on 16 vCPUs (AMD EPYC, Intel Xeon).", "optB88-vdW single point on a slab in our DFT code, with a search for lower electronic states, 2 runs (64 to 78 atoms): 161 to 277 s each on 16 vCPUs (AMD EPYC, Intel Xeon).", "RPBE single point on a slab in our DFT code, with a search for lower electronic states, 2 runs (64 to 78 atoms): 124 to 444 s each on 16 vCPUs (AMD EPYC, Intel Xeon).", "searches for saddles and their ends with a learned potential, and not DFT (78 atoms): 18 s on one shared H100.", "rev-vdW-DF2 force constants of an adsorbate by finite differences in our DFT code, 3 runs (78 atoms): 614 to 1,243 s each on 16 vCPUs (AMD EPYC, Intel Xeon)."]}